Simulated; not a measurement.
{"formula": "Rb3Mg2Br2Cl5", "space_group": "I4/mmm", "property": "refractive index and optical absorption", "method": {"name": "r²SCAN+rVV10 by independent particles, moved to HSE06's gap, without excitons, local fields, phonons or spin–orbit coupling", "program": "dft", "known_error": "In our tests on 54 crystals with direct gaps over 1.2 eV, it missed the refractive index measured below the gap by 3% on average, while Abbe numbers were about a quarter too high, and absorption near the edge was often only half the measured."}, "notes": ["The onsets rest on HSE06's gap, which is too narrow in such halides, and leave out excitons, which lower a real edge and so take back part of that error. In our tests on five, that gap lay from 1.5 eV under the measured edge of absorption to 0.3 above it.", "The remaining notes are on the crystal's structure and ground state.", "The gap of a halide in r²SCAN+rVV10 is typically 25 to 35% too narrow, by our tests."], "structure": {"cell": {"a": 4.983, "c": 26.717}, "sites": [["Rb", "2a", 0, 0, 0], ["Rb", "4e", 0, 0, 0.1789], ["Mg", "4e", 0, 0, 0.406], ["Br", "4e", 0, 0, 0.3065], ["Cl", "2b", 0, 0, 0.5], ["Cl", "8g", 0, 0.5, 0.0917]], "relaxed_in": "r²SCAN+rVV10", "starting_structure": "a calculated one from the Alexandria database"}, "values": {"refractive_index_at_long_wavelengths": 1.69, "electronic_permittivity": 2.84, "refractive_index_at_589_nm": 1.71, "refractive_index_at_589_nm_by_polarisation": {"across c": 1.7, "along c": 1.72}, "birefringence_at_long_wavelengths": 0.009, "birefringence_at_589_nm": 0.01, "abbe_number": 46, "onset_of_direct_absorption_at_1_per_μm_eV": 5.88, "onset_above_band_gap_eV": 0.16, "onset_of_direct_absorption_at_10_per_μm_eV": 6.77, "direct_absorption_at_589_nm_per_μm": 0, "efficiency_of_an_ideal_solar_cell_0.5_μm_thick_by_direct_absorption_percent": 0.0}, "ground_state": {"method": "r²SCAN+rVV10", "program": "dft", "energy_above_hull_meV_per_atom": 0, "magnetic_order": "none"}, "notes_on_the_results": {"notes": ["Every transition is moved up by 0.53 eV, which makes the least direct gap 5.81 eV, as in HSE06. The band gap in HSE06 is 5.72 eV, and without phonons nothing is absorbed between the two.", "The transition across r²SCAN+rVV10's least direct gap, at Γ, is allowed: its Kane energy 2|p|²/m is 2.60 eV, as a mean over polarisations (3.9 across c and 0.00 along c). That is summed over the 2 transitions within about 0.03 eV of the lowest.", "Some polarisation reaches 1 per μm at 5.85 eV, and at 5.97 eV all of them do, a spread of 0.13 eV. By axis, it is first reached at 5.85 eV across c and 5.97 eV along c.", "Up to 13 eV, the mean ε₂, smoothed by 0.1 eV, has peaks of 3.1 at 8.1 eV and 5.4 at 9.7 eV."]}, "run_times": {"this_property": ["HSE06 single point with band energies (12 atoms, 25 k-points, bands at 5 k-points): 11 s on 16 vCPUs (AMD EPYC).", "r²SCAN+rVV10 single point with independent-particle optics (12 atoms, 64 k-points, 108 bands, k·p interpolation between the k-points): 55 s on 4 vCPUs (Intel Xeon).", "r²SCAN+rVV10 single point with independent-particle optics (12 atoms, 64 k-points, 1 k-point for the optics, 34 empty bands): 50 s on 4 vCPUs (Intel Xeon).", "Together these used 9.9 vCPU-minutes."]}}